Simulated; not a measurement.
{"formula": "Ca2AuSi2", "space_group": "C2/m", "property": "surface energy and work function", "of": {"face": "(2 0 -1)", "termination": "Si, with Ca at 0.20 Å beneath it as cut"}, "method": {"name": "r²SCAN on a slab", "program": "dft", "known_error": "In our r²SCAN tests, work functions were 0.2 eV too low on average and up to 0.7 (37 faces of 16 crystals), and five elements' mean surface energies within 21% of measurement; compounds' are untested."}, "notes": ["The surface stress is rough: in our test on one face of a metal, it went from 0.8 to 1.9 N/m with the mesh and the thickness.", "The cut breaks 14.5 Ca–Si (3.20 to 3.29 Å), 4.8 Ca–Au (3.12 Å), 4.8 Ca–Ca (3.71 Å) and 2.4 Si–Si (2.31 Å) bonds per nm², for the two new faces together.", "The slab is bare and stoichiometric. A learned potential (PET-OMat) chose its cut and starting positions, from which r²SCAN relaxed it, with its middle held. A reconstruction may have been missed, and no other thickness was tried.", "The values leave out spin–orbit coupling."], "values": {"surface_energy_J_per_m2": 0.79, "work_function_eV": 2.86, "tensile_surface_stress_averaged_over_directions_N_per_m": 1.0, "outer_atoms_move_out_from_slab_middle_A": {"Si": -0.49}}, "structure": {"cell": {"a": 10.809, "b": 4.363, "c": 11.009, "beta": 120.81}, "sites": [["Ca", "4i", 0.0465, 0, 0.3396], ["Ca", "4i", 0.1952, 0, 0.1004], ["Au", "4i", 0.2498, 0, 0.6755], ["Si", "4i", 0.3761, 0, 0.4259], ["Si", "4i", 0.4942, 0, 0.1069]], "relaxed_in": "r²SCAN", "starting_structure": "a calculated one from the Alexandria database", "slab": {"atoms": 30, "thickness_A": 16.2, "surface_cell": {"a": 4.36, "b": 9.71, "gamma": 77.0}}}, "ground_state": {"method": "r²SCAN", "program": "dft", "energy_above_hull_meV_per_atom": 18, "magnetic_order": "none"}, "run_times": {"this_property": ["The learned potential PET-OMat, first guess at the structure, which DFT may not use (10 atoms): 13 s on 4 vCPUs (AMD EPYC).", "The learned potential PET-OMat, screening and relaxations of candidate slabs, 3 runs (at most 112 atoms): from 32 s (1 face) to 4.1 min (14 faces) on 16 vCPUs, summing to 5.4 min.", "r²SCAN relaxation in a fixed cell, 2 runs (cell with vacuum, 6 steps): 57 s (30 atoms, 36 k-points) and 62 s (50 atoms, 16 k-points) on 16 vCPUs.", "r²SCAN relaxation in a fixed cell (20 atoms, 81 k-points, cell with vacuum, 5 steps): 3.3 min on 4 vCPUs (Intel Xeon Platinum 8375C).", "r²SCAN single point, 4 runs: from 1.8 min (10 atoms, 936 k-points) to 7.5 min (30 atoms, 78 k-points, cell with vacuum) on 4 vCPUs (Intel Xeon), summing to 17 min.", "r²SCAN single point, 2 runs: 18 s (10 atoms, 900 k-points) and 59 s (50 atoms, 30 k-points, cell with vacuum) on 16 vCPUs (AMD EPYC).", "Together these used 3.7 vCPU-hours.", "These runs were for 3 cuts of its faces together."]}}